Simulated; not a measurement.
{"material": "amorphous Hf₇₂Ta₁₉Nb₉ oxide", "family": "optical oxide films and glasses", "design": {"base": "Hf", "second": "Nb", "second_percent": 9, "third": "Ta", "third_percent": 19, "fourth": null, "fourth_percent": 0}, "nominal_atomic_percent": {"Hf": 22.93, "Nb": 2.87, "O": 68.15, "Ta": 6.05}, "method": "One cell of this glass, which learned potentials quenched from the melt and DFT then relaxed. One cell's values scatter about the glass's. Springs kept the hot anions from pairing. So fast a quench leaves more disorder than a real glass has, and the composition may really crystallise or unmix. VASP then calculated the cells in r²SCAN+rVV10 at one k-point, without spin. A cell counts as relaxed if no force is over 0.15 eV/Å. A learned potential proposes how the ions follow a strain or a field, and directions in which it slides are pinned. That can leave one cell's modulus a fifth too high. The moduli are Voigt's averages, an upper bound. Neighbours are counted within 1.32 times the cation's usual distance to its three nearest anions, and their means are over the cations. The mean bond length averages each kind of bond's median. The formation energy is from the elements' crystals and molecules, whose runs had their own cutoff and k-meshes, with no correction. The electrons' responses are plain r²SCAN's. The spectrum is of independent electrons on a finer mesh, with the empty bands raised by HSE06's shift. Tauc's line is fitted where α is 30,000 to 200,000 per cm, and no gap is given where it ends well below the cells' lowest transitions. The index is at 633 nm, from ε∞ in a finite field, with that spectrum's dispersion.", "check_against_measurements": {"summary": "Against measurements on dense films and bulk glasses of oxides and oxynitrides, this method's mean error, and its root-mean-square error in a change, were: density 1% low and 5% (45 cases); Young's modulus 18% low and 21% (29 cases); index 1% high and 3% (34 cases); dielectric constant κ 3% low and 37% (76 cases); Tauc gap 13% low and 23% (31 cases, and 1 with no value). Over amorphous materials of all sorts, they were 1% high and 2% for 50 bond lengths, and 1% high and 13% for 53 coordination numbers. No formation energy or thermal conductivity was compared.", "properties": {"density": {"bar": "met", "least_change_taken_as_resolved": "12%"}, "Young's modulus": {"bar": "missed, with an error in a change of 21% (23% among films), against a bar of 11% and 64% for predicting no change", "least_change_taken_as_resolved": "26%"}, "refractive index": {"bar": "missed, with an error in a change of 4.1% among films, against a bar of 3.5% and 19% for predicting no change", "least_change_taken_as_resolved": "7%"}, "dielectric constant κ": {"bar": "missed, with an error in a change of 37% (45% among films), against a bar of 15% and 90% for predicting no change", "least_change_taken_as_resolved": "57%"}, "Tauc gap": {"bar": "missed, with an error in a change of 23%, against a bar of 9% and 39% for predicting no change", "least_change_taken_as_resolved": "26%"}, "mean bond length": {"bar": "missed, with an error in a change of 2.7% among films, against a bar of 2% and 22% for predicting no change", "least_change_taken_as_resolved": "4%"}, "mean coordination number": {"bar": "missed, with an error in a change of 13% (15% among films), against a bar of 10% and 69% for predicting no change", "least_change_taken_as_resolved": "17%"}}}, "atoms_in_the_cell": {"Hf": 23, "Nb": 2, "O": 66, "Ta": 6}, "density_g_per_cm3": 8.609, "youngs_modulus_gpa": 140.141, "mean_coordination": 6.29, "mean_bond_length_angstrom": 2.072, "formation_energy_ev_per_atom": -3.499, "bulk_modulus_gpa": 112.287, "shear_modulus_gpa": 54.234, "failures": [], "structure_from_the_learned_potential": {"cubic_cell_side_angstrom": 10.772, "positions_angstrom": {"Hf": [[7.148, 7.601, 9.462], [5.275, 4.758, 8.336], [3.739, 1.362, 7.823], [1.021, 0.718, 6.182], [0.994, 10.168, 9.546], [9.588, 1.721, 8.435], [6.492, 1.798, 9.352], [7.472, 6.404, 2.596], [7.788, 4.574, 10.485], [8.1, 1.537, 5.259], [9.328, 3.033, 2.194], [2.736, 6.909, 8.811], [0.192, 7.581, 6.758], [4.192, 3.244, 0.668], [2.884, 8.895, 5.616], [9.923, 10.134, 1.994], [4.317, 10.303, 10.368], [0.084, 7.075, 3.523], [9.438, 4.644, 5.46], [1.642, 3.49, 4.069], [1.768, 5.18, 1.245], [1.234, 2.07, 0.724], [2.271, 9.166, 1.793]], "Nb": [[8.381, 9.032, 4.417], [4.766, 5.556, 4.783]], "O": [[1.451, 1.591, 4.498], [6.313, 1.097, 5.992], [1.385, 7.239, 5.158], [4.569, 6.381, 9.585], [0.062, 1.197, 10.098], [7.04, 5.678, 8.801], [9.118, 5.927, 3.925], [4.378, 9.378, 1.536], [3.217, 4.76, 8.228], [7.778, 2.442, 0.734], [7.814, 1.999, 3.285], [7.945, 3.461, 5.748], [4.212, 1.7, 9.962], [5.292, 2.758, 7.869], [4.129, 7.306, 4.519], [2.017, 2.296, 7.363], [5.631, 8.588, 10.329], [8.322, 4.757, 1.719], [0.999, 9.511, 6.036], [0.384, 9.176, 0.509], [0.01, 0.047, 7.974], [6.859, 8.539, 7.741], [2.334, 3.5, 10.552], [3.434, 4.264, 4.75], [5.796, 3.796, 10.24], [3.972, 5.252, 1.076], [8.038, 10.128, 5.964], [10.221, 3.432, 3.905], [8.896, 8.227, 2.618], [6.17, 5.222, 3.615], [9.752, 8.107, 5.139], [0.04, 6.674, 1.459], [5.442, 5.501, 6.478], [6.368, 10.354, 3.197], [2.475, 3.162, 2.199], [8.235, 10.615, 1.255], [3.27, 9.541, 3.651], [8.106, 3.086, 9.079], [10.694, 3.538, 8.562], [3.094, 0.166, 6.323], [0.7, 8.989, 3.029], [6.121, 0.421, 0.08], [1.427, 6.13, 10.227], [5.118, 9.419, 5.534], [9.437, 5.699, 10.04], [7.838, 0.683, 8.346], [5.289, 0.017, 8.382], [0.103, 3.76, 1.086], [6.836, 7.916, 4.257], [2.789, 7.222, 1.712], [6.823, 6.38, 0.523], [0.631, 8.19, 8.816], [3.096, 8.442, 10.343], [9.237, 10.659, 3.868], [9.863, 1.7, 6.375], [1.268, 6.081, 7.605], [3.255, 8.044, 7.334], [8.914, 8.26, 10.063], [2.785, 10.664, 8.924], [5.596, 7.446, 2.272], [1.245, 5.376, 3.215], [10.575, 1.298, 1.992], [2.339, 0.191, 0.693], [9.603, 6.142, 6.743], [0.74, 4.166, 5.916], [5.189, 2.06, 1.926]], "Ta": [[6.296, 10.118, 6.85], [1.387, 4.156, 7.689], [5.138, 8.941, 3.472], [10.46, 7.176, 10.429], [4.524, 7.226, 0.643], [6.828, 1.056, 1.816]]}}, "structure_relaxed_by_dft": {"cubic_cell_side_angstrom": 10.745, "positions_angstrom": {"Hf": [[7.16, 7.584, 9.456], [5.273, 4.745, 8.307], [3.751, 1.362, 7.778], [1.021, 0.716, 6.163], [0.996, 10.148, 9.522], [9.559, 1.718, 8.414], [6.478, 1.796, 9.362], [7.465, 6.39, 2.588], [7.768, 4.563, 10.451], [8.061, 1.543, 5.248], [9.299, 3.028, 2.194], [2.73, 6.9, 8.789], [0.183, 7.577, 6.742], [4.175, 3.225, 0.666], [2.888, 8.865, 5.601], [9.899, 10.112, 1.99], [4.306, 10.266, 10.322], [0.083, 7.056, 3.523], [9.412, 4.619, 5.461], [1.644, 3.487, 4.062], [1.754, 5.172, 1.24], [1.216, 2.067, 0.712], [2.271, 9.152, 1.789]], "Nb": [[8.346, 9.01, 4.409], [4.766, 5.528, 4.764]], "O": [[1.427, 1.583, 4.47], [6.267, 1.09, 5.974], [1.391, 7.206, 5.154], [4.552, 6.346, 9.574], [0.031, 1.184, 10.076], [7.02, 5.665, 8.782], [9.095, 5.907, 3.921], [4.367, 9.345, 1.533], [3.22, 4.761, 8.194], [7.762, 2.408, 0.716], [7.783, 2.006, 3.277], [7.894, 3.457, 5.74], [4.214, 1.701, 9.929], [5.305, 2.753, 7.862], [4.124, 7.279, 4.502], [2.028, 2.296, 7.338], [5.613, 8.556, 10.288], [8.296, 4.742, 1.705], [1.001, 9.479, 6.024], [0.392, 9.144, 0.508], [0.019, 0.057, 7.941], [6.87, 8.504, 7.726], [2.322, 3.491, 10.507], [3.437, 4.228, 4.756], [5.787, 3.79, 10.226], [3.967, 5.233, 1.089], [8.029, 10.11, 5.955], [10.191, 3.421, 3.901], [8.864, 8.206, 2.614], [6.167, 5.195, 3.593], [9.734, 8.094, 5.124], [0.023, 6.663, 1.466], [5.435, 5.502, 6.458], [6.38, 10.321, 3.207], [2.464, 3.148, 2.179], [8.205, 10.563, 1.247], [3.26, 9.517, 3.643], [8.093, 3.077, 9.056], [10.664, 3.518, 8.546], [3.085, 0.159, 6.293], [0.694, 8.966, 3.023], [6.088, 0.402, 0.093], [1.415, 6.118, 10.199], [5.115, 9.393, 5.518], [9.388, 5.729, 10.004], [7.799, 0.676, 8.308], [5.27, 10.743, 8.376], [0.095, 3.764, 1.078], [6.814, 7.877, 4.263], [2.768, 7.203, 1.698], [6.803, 6.378, 0.522], [0.644, 8.184, 8.788], [3.082, 8.426, 10.313], [9.213, 10.633, 3.857], [9.827, 1.713, 6.356], [1.262, 6.078, 7.588], [3.285, 8.023, 7.317], [8.913, 8.3, 10.033], [2.775, 10.657, 8.886], [5.592, 7.426, 2.271], [1.24, 5.355, 3.209], [10.534, 1.301, 1.98], [2.312, 0.196, 0.676], [9.571, 6.131, 6.725], [0.746, 4.165, 5.903], [5.171, 2.047, 1.924]], "Ta": [[6.292, 10.092, 6.853], [1.39, 4.154, 7.68], [5.127, 8.914, 3.469], [10.446, 7.186, 10.409], [4.518, 7.195, 0.643], [6.807, 1.037, 1.82]]}}, "run_times": ["melt and quench on the learned potential PET-MAD-S 1.6 (with VASP's single points, to correct its pressure), 6 runs (97 to 104 atoms): 5,703 to 9,113 s each on 4 vCPUs (AMD EPYC).", "r²SCAN+rVV10 relaxation in VASP, 6 runs (97 to 104 atoms): 600 to 3,010 s each on 16 vCPUs (AMD EPYC, Intel Xeon).", "r²SCAN response to a field in VASP, 4 runs (97 to 104 atoms): 1,003 to 4,750 s each on 16 vCPUs (AMD EPYC, Intel Xeon).", "r²SCAN+rVV10 force constants in VASP, 4 runs (97 to 104 atoms): 541 to 759 s each on 16 vCPUs (AMD EPYC, Intel Xeon).", "r²SCAN+rVV10 elastic constants in VASP, 6 runs (97 to 104 atoms): 1,098 to 2,807 s each on 16 vCPUs (AMD EPYC).", "HSE06 levels in VASP, 4 runs (97 to 104 atoms): 311 to 1,281 s each on 16 vCPUs (AMD EPYC).", "r²SCAN optical spectrum in VASP, 4 runs (97 to 104 atoms): 784 to 1,728 s each on 16 vCPUs (AMD EPYC, Intel Xeon)."]}